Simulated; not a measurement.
{"formula": "CaCdP2O7", "space_group": "P-1", "property": "band gap", "method": {"name": "HSE06, without phonons or spin–orbit coupling, but for the values that name the coupling", "program": "dft", "known_error": "In our tests on crystals other than halides to which it gave 4 to 6 eV, HSE06 missed 14 measured band gaps by 0.4 eV on average, nearly always too narrow, and 28 edges of absorption by as much, either way."}, "notes": ["Coordinates of k are in the reciprocal axes of the conventional cell."], "structure": {"cell": {"a": 6.646, "b": 6.657, "c": 6.672, "alpha": 65.73, "beta": 84.23, "gamma": 87.61}, "sites": [["Ca", "2i", 0.1224, 0.3096, 0.2401], ["Cd", "2i", 0.3522, 0.7399, 0.3887], ["P", "2i", 0.1465, 0.2293, 0.7404], ["P", "2i", 0.3674, 0.8083, 0.8666], ["O", "2i", 0.0146, 0.8377, 0.3686], ["O", "2i", 0.0665, 0.3468, 0.8823], ["O", "2i", 0.2437, 0.7565, 0.7156], ["O", "2i", 0.2544, 0.0141, 0.9034], ["O", "2i", 0.3096, 0.3579, 0.5546], ["O", "2i", 0.3646, 0.6316, 0.1004], ["O", "2i", 0.421, 0.1082, 0.24]], "relaxed_in": "r²SCAN", "starting_structure": "a calculated one from the Materials Project"}, "values": {"band_gap_eV": 5.74, "gap_type": "indirect", "valence_top_at": "zone-boundary point k = (0.5, 0, 0.5)", "conduction_bottom_at": "Γ", "least_direct_gap_eV": 5.9, "least_direct_gap_at": "Γ", "band_gap_with_spin_orbit_eV": 5.74}, "ground_state": {"method": "r²SCAN", "program": "dft", "energy_above_hull_meV_per_atom": 0, "band_gap_eV": 4.56, "magnetic_order": "none"}, "notes_on_the_results": {"notes": ["Spin–orbit coupling doesn't change the gap in r²SCAN on this structure, and so is taken not to change HSE06's."]}, "run_times": {"this_property": ["HSE06 single point with band energies (22 atoms, 3×3×3 k-mesh, bands at 7 k-points): 13 s on 16 vCPUs (AMD EPYC).", "r²SCAN+SOC single point with band energies (22 atoms, 48 k-points, with a search for the band edges over many further k-points): 25 s on 16 vCPUs (AMD EPYC).", "Together these used 10 vCPU-minutes.", "Of these, the runs added for a study of the band edges with spin–orbit coupling (methods run: r²SCAN+SOC) used 6.7 vCPU-minutes.", "A calculation may also rest on runs that weren't added for it."]}}